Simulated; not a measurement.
{"formula": "BiMg2VO6", "space_group": "Cmcm", "property": "Bader charges", "method": {"name": "r²SCAN, with Bader's analysis of the density", "program": "our DFT code", "known_error": "In our tests on over 100 crystals, our DFT code's and VASP's mean charges of an element differed by 0.01 e in the median, and by about 0.3 e at most, in perchlorates, where our DFT code's match a calculation with all the electrons."}, "notes": ["Sites are numbered by element in the order of the structure's list, and are given only where an element's atoms differ by 0.05 e or more.", "A Bader charge is not an oxidation state: in a salt it's usually smaller, and in an alloy it also counts how the atoms share the space.", "Our own script averages the atoms' charges, and gives any maximum of the density on a bond between two like atoms of a non-metal or metalloid to those atoms.", "The values leave out spin–orbit coupling.", "The remaining notes are on the crystal's structure and ground state.", "With spin–orbit coupling a gap in r²SCAN is usually too narrow, so it needn't be nearer the real one than the gap without."], "structure": {"cell": {"a": 7.909, "b": 12.311, "c": 5.447}, "sites": [["Bi", "4c", 0, 0.0921, 0.25], ["Mg", "8g", 0.1918, 0.4114, 0.25], ["V", "4c", 0, 0.698, 0.25], ["O", "8e", 0.1692, 0, 0], ["O", "8f", 0, 0.3838, 0.0084], ["O", "8g", 0.1744, 0.7761, 0.25]], "relaxed_in": "r²SCAN", "starting_structure": "a calculated one from the Materials Project"}, "values": {"mean_charges_e": {"Bi": 1.89, "Mg": 1.76, "V": 2.27, "O": -1.28}, "charges_of_unlike_sites_e": {"O1": -1.39, "O2": -1.29, "O3": -1.16}, "mean_basin_volumes_Å3": {"Bi": 21.6, "Mg": 5.0, "V": 7.3, "O": 15.6}}, "ground_state": {"method": "r²SCAN", "program": "our DFT code", "energy_above_hull_meV_per_atom": 6, "magnetic_order": "none"}, "notes_on_the_results": {"notes": ["The remaining notes are on the crystal's structure and ground state.", "Without spin–orbit coupling, a wide gap in r²SCAN of an oxide of Bi is typically within about 10% of the measured edge of absorption."]}, "run_times": {"this_property": ["Our DFT code, r²SCAN single point with Bader charges (20 atoms, 175 k-points): 36 s on 4 vCPUs (AMD EPYC)."]}}